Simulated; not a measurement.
{"formula": "Ca2La2Y", "space_group": "P-3m1", "property": "electric field gradients and quadrupole couplings", "method": {"name": "r²SCAN", "program": "dft", "known_error": "In our tests on 74 crystals, none a known magnet or with a U, 83 quadrupole couplings lay typically 10% from the measured ones, but small ones can be far off, and in four salts with nearly degenerate d orbitals Fe's Mössbauer splittings were mostly 1.6 to 3 times too large."}, "notes": ["The gradients are for atoms at rest. Vzz is the tensor's principal value of largest size. A coupling is the size of eQVzz/h, for the isotope's tabulated quadrupole moment Q (Stone, IAEA, INDC(NDS)-0833, 2021).", "The remaining notes are on the crystal's structure and ground state.", "r²SCAN can give a metal moments that are too large, or that the real one lacks, and can choose the wrong order."], "caution": "Some of these results are doubtful; see the notes after them.", "structure": {"cell": {"a": 3.798, "c": 15.76}, "sites": [["Ca", "2d", "1/3", "2/3", 0.3948], ["La", "2d", "1/3", "2/3", 0.8121], ["Y", "1a", 0, 0, 0]], "relaxed_in": "r²SCAN", "starting_structure": "a calculated one from the Alexandria database"}, "values": {"sites": {"Ca": {"Vzz_1e21_V_per_m2": -0.45, "asymmetry": 0.0, "isotope": "43Ca", "quadrupole_coupling_size_MHz": 0.441, "highest_NQR_line_MHz": 0.095}, "La": {"Vzz_1e21_V_per_m2": -1.61, "asymmetry": 0.0, "Vzz_axis": "along c", "isotope": "139La", "quadrupole_coupling_size_MHz": 8.02, "highest_NQR_line_MHz": 1.72}, "Y": {"Vzz_1e21_V_per_m2": 3.12, "asymmetry": 0.0}}}, "ground_state": {"method": "r²SCAN", "program": "dft", "energy_above_hull_meV_per_atom": 17, "magnetic_order": "antiferromagnetic"}, "notes_on_the_results": {"notes": ["At Ca and Y, a coarser mesh of k-points may change the gradient by up to a quarter, or by 0.04 × 10²¹ V/m² where it is small.", "The gradients are those of the magnetic state, whose order, uneven filling of the orbitals or slight distortion can give a site a gradient or an asymmetry that the structure's symmetry forbids. Where it makes a site's atoms differ, the largest is given. Vzz runs from −1.61 to −1.55 at La and from −0.45 to −0.27 at Ca. An NQR line leaves out the hyperfine field of that order, which would split it.", "The remaining notes are on the crystal's structure and ground state.", "In its magnetic order, a distortion shifts atoms by up to 0.01 Å, which is averaged out in the structure that is given."]}, "run_times": {"this_property": ["r²SCAN single point with electric field gradients, 2 runs (20 atoms, spin-polarised): 8.5 min (169 k-points) and 12 min (289 k-points) on 16 vCPUs (AMD EPYC)."]}}